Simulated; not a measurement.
{"what": "Modifying a surface, as before an etch: added F, on bare Pd(100)", "coverage": "32 F atoms in the cell, which is 26.4 per nm², or 2 for each (1×1) cell of the unreconstructed face", "series": "The coverage changes, through 1, 4, 8, 12, 16, 24 and 32 in the cell.", "method": "Plane-wave PAW DFT in our DFT code, with a smooth cutoff centred on 570 eV, a Γ-centred 3×3 mesh, a dipole correction, and Gaussian smearing of 0.2 eV, extrapolated to zero. Slabs and gases were relaxed in r²SCAN+rVV10. RPBE and rev-vdW-DF2 are single points on the r²SCAN+rVV10 structures and lattice, and of those only rev-vdW-DF2 has dispersion. The cell keeps the untreated lattice, so a modified layer can be strained. Energies have no zero-point, thermal or spin–orbit terms, and none is a barrier. Each slab's energy had a search for lower electronic states, spin-polarised ones included. Each gas is the lowest of a few shapes, in each functional's own lowest spin, which needn't be the measured ground state.", "starting_surface": "Pd₈₀, over 121.1 Å². The slab was cut from the bulk crystal, with 5 atomic layers. The lowest 2 are held at the bulk's places.", "search": "Basin hopping with short anneals, on the learned potentials PET-MAD-XS and PET-MAD-S (1.6), which have no spin, tried 27,881 structures, with the added atoms on the surface, in its bonds and beneath it. From the lowest, 200 more were tried on another learned potential. The lowest structures at a lower coverage (repeated at other sites) and with other added elements were also tried here, first on a learned potential. The surface's own atoms could move, but none was added or lost. A structure didn't count if a molecule had come off, if two like added atoms had bonded, if one lay among the held atoms, or if it stood over 6 Å above the starting top. DFT calculated 20 of them and relaxed 4, with PET-MAD-S choosing the optimiser's steps. The lowest in this cell needn't be the real surface's form, nor one that it can reach.", "known_errors": "This kind's check against measurements passed for structures, and missed for energies and levels. In r²SCAN+rVV10, 25 bond lengths of adatoms on metals, Si and Ge were off by a mean 1.3% (0.03 Å), and the commonest site was right in all 30 layers, though for I on Ni(100) the lowest structure was a rebuilt one, and not the measured overlayer. It overbound H, O, Cl and I on metals by a mean 12% of the bond to the free atom (0.41 eV in 14 cases, against a mark of 8%), and by 28% in the four with a halogen. On those 14, rev-vdW-DF2 erred by 12% and RPBE by 5%. They take the lowest calculated coverage, which can be below the measured one. In r²SCAN+rVV10, eight changes of a work function, ionisation energy or electron affinity were off by a mean 38% (0.51 eV, against a mark of 25%), and 11 of 12 measured signs were right. The largest error was 87% (2.6 eV), for O on diamond, where the search found a rebuilt layer that the real surface needn't have. Against nine measured enthalpies of reactions among main-group gases, the bare electronic energies were off by a mean 2% (0.16 eV) in r²SCAN+rVV10, 8% in RPBE, 5% in rev-vdW-DF2 and 2% in HSE06. Against four of tungsten's fluorides, which also lack spin–orbit coupling, r²SCAN+rVV10 overbound by a mean 7% (0.9 eV). Removal energies haven't been checked against measurements, and aren't etch rates. They can jump by several eV between coverages, with how well the hole heals. Of about 1,600 whose remaining atoms another calculation also reached, a fifth were over 10% lower with the rest in its lowest known form. RPBE's removal energies can be far below the others'. In one test each on Si, TiN and HfO₂, relaxing the slabs in RPBE at its own volume raised them by 1, 5 and 19% (up to 0.65 eV), which closed under a fifth of that difference. A second search, twice as hard and from another seed, ended over 0.05 eV a cell above or below the first in 3 of 78 plain overlayers, and in 33 of 76 rebuilt layers. Those 33 differed by a median 3% of the mean reaction energy (0.04 eV), and four by over 10%. On the same structures and one k-point, VASP differed from our DFT code by a mean 0.7% in both 173 reaction energies (0.01 eV) and 100 removal energies (0.03 eV). Lower structures can still have been missed. A rebuilt layer's shift of levels depends on the structure that its search ended in, which all the methods share. In 76 such layers a second search moved it by a mean 22% (0.24 eV) in r²SCAN+rVV10, and by up to 2 eV, with a change of sign. It moved 78 plain overlayers' shifts by a mean 4%, and seven of those by 0.05 to 0.5 eV.", "doubts": ["Some of these results are doubtful; see the notes after them."], "lowest_structure_in_r²SCAN+rVV10": "Back bonds broken in the cell: 72. Added atoms that lie beneath a neighbour: 16. Atoms other than H, N, O, S and halogens that lie over 1.2 Å from the starting places that they best match: 12 Pd (up to 3.3 Å; 8 lifted by over 1.5 Å, and at most 3.2). With so many moved, another matching of the atoms could give far fewer broken and new bonds.", "reaction_energies_eV (negative is downhill)": [{"reaction": "1/2 F₂(g) → F(surface)", "mean_from_the_starting_surface": {"r²SCAN+rVV10": -2.22, "RPBE": -1.67, "rev-vdW-DF2": -1.94}, "methods_on_its_sign": "they agree", "mean_from_24_to_32_in_the_cell": {"r²SCAN+rVV10": -2.14, "RPBE": -1.64, "rev-vdW-DF2": -1.93}}, {"reaction": "F(g) → F(surface)", "mean_from_the_starting_surface": {"r²SCAN+rVV10": -3.08, "RPBE": -2.65, "rev-vdW-DF2": -3.12}, "methods_on_its_sign": "they agree"}, {"reaction": "HF(g) → F(surface) + 1/2 H₂(g)", "mean_from_the_starting_surface": {"r²SCAN+rVV10": 0.59, "RPBE": 1.03, "rev-vdW-DF2": 0.77}, "methods_on_its_sign": "they agree"}], "taking_off_an_atom": {"about": "The energy to take one atom of the surface into the gas, alone or with ligands from within 5 Å. PET-MAD-S ranked up to 12 unlike atoms that have enough within that reach, mostly with only their own and the nearest others, and DFT relaxed what the easiest of those left behind. That had no further search, so each value is an upper bound on its reaction's energy in this cell. A lone atom was taken from a modified site. Bonds and moves are net changes, since a like atom can drop into the hole. Only these products were tried.", "from_this_surface": [{"leaves_as": "Pd(g)", "its_unpaired_electrons_in_r²SCAN+rVV10": 0, "energy_eV": {"r²SCAN+rVV10": 4.73, "RPBE": 3.22, "rev-vdW-DF2": 4.2}, "methods_on_the_sign": "they agree", "bonds_cut": {"Pd–Pd": 5, "Pd–F": 2}, "atoms_tried": 4, "largest_move_of_the_rest_Å": 0.61, "doubts": ["Some of these results are doubtful; see the notes after them."], "notes_on_the_results": {"doubts": ["It's magnetic in r²SCAN+rVV10 (27.7 μB over all atoms) but hardly or not at all in RPBE, so that may be r²SCAN's known excess of magnetism.", "In r²SCAN+rVV10 the program warned of: unconfirmed state.", "In RPBE the program warned of: unconfirmed state.", "In rev-vdW-DF2 the program warned of: unconfirmed state."]}}, {"leaves_as": "PdF₂(g)", "its_unpaired_electrons_in_r²SCAN+rVV10": 2, "energy_eV": {"r²SCAN+rVV10": 4.16, "RPBE": 2.16, "rev-vdW-DF2": 3.58}, "methods_on_the_sign": "they agree", "bonds_cut": {"Pd–Pd": 1, "Pd–F": 4}, "net_bonds_gained_by_the_rest": {"Pd–F": 1}, "its_ligands": "It had 2 of its 2 ligands already.", "atoms_tried": 4, "largest_move_of_the_rest_Å": 0.77, "doubts": ["Some of these results are doubtful; see the notes after them."], "notes_on_the_results": {"doubts": ["It's magnetic in r²SCAN+rVV10 (28.5 μB over all atoms) but hardly or not at all in RPBE, so that may be r²SCAN's known excess of magnetism.", "In r²SCAN+rVV10 the program warned of: unconfirmed state.", "In RPBE the program warned of: unconfirmed state.", "In rev-vdW-DF2 the program warned of: unconfirmed state."]}}], "from_the_starting_surface": [{"leaves_as": "Pd(g)", "its_unpaired_electrons_in_r²SCAN+rVV10": 0, "energy_eV": {"r²SCAN+rVV10": 5.07, "RPBE": 3.61, "rev-vdW-DF2": 4.66}, "methods_on_the_sign": "they agree", "bonds_cut": {"Pd–Pd": 8}, "atoms_tried": 1, "largest_move_of_the_rest_Å": 0.07, "doubts": ["Some of these results are doubtful; see the notes after them."], "notes_on_the_results": {"doubts": ["It's magnetic in r²SCAN+rVV10 (28.3 μB over all atoms) but hardly or not at all in RPBE, so that may be r²SCAN's known excess of magnetism.", "In r²SCAN+rVV10 the program warned of: unconfirmed state.", "In RPBE the program warned of: unconfirmed state.", "In rev-vdW-DF2 the program warned of: unconfirmed state."]}}]}, "the_modified_layer": {"about": "All in r²SCAN+rVV10, as means over each group. For the surface's own atoms, two numbers are the values before and after the modification. Bonds are judged by distance. A back bond joins two of the starting surface's atoms, other than H and terminal groups, and counts as broken once it's 25% longer or another atom has gone into it. ICOHP (more negative for a stronger covalent bond, and not a bond energy) and the bond order ICOBI come from our DFT code's own, still provisional projection, and compare only between bonds of the same elements. Bader's charges are left out where their basins are in doubt. Löwdin's depend on the projection, and show only trends.", "added_atoms": [{"atoms": "16 F, bonded to 2 Pd", "height_over_those_Å": 0.69, "Bader_charge_e": -0.57, "Löwdin_charge_e": -0.48, "F–Pd": {"length_Å": 1.984, "range_Å": [1.97, 2.02], "ICOHP_eV": -2.56, "ICOBI": 0.34}}, {"atoms": "8 F, bonded to 2 Pd, with at least one of those over 0.6 Å above it", "height_over_those_Å": 0.06, "Bader_charge_e": -0.63, "Löwdin_charge_e": -0.55, "F–Pd": {"length_Å": 2.035, "range_Å": [1.95, 2.15], "ICOHP_eV": -2.13, "ICOBI": 0.26}}, {"atoms": "8 F, bonded to 3 Pd, with at least one of those over 0.6 Å above it", "height_over_those_Å": 0.78, "Bader_charge_e": -0.61, "Löwdin_charge_e": -0.53, "F–Pd": {"length_Å": 2.204, "range_Å": [1.98, 2.36], "ICOHP_eV": -1.42, "ICOBI": 0.18}}], "lowest_and_highest_added_atom_over_the_starting_top_Å": [-0.1, 3.98], "mean_distance_to_the_nearest_like_added_atom_Å": {"F": 2.7}, "the_surface's_atoms": [{"atoms": "16 Pd, bonded to 1 F of the added atoms", "rise_Å": 0.0, "Bader_charge_e": [0.03, 0.16], "change_of_Löwdin_charge_e": 0.09, "size_of_the_Hirshfeld_moment_μB": [0.39, 0.45], "back_bonds_an_atom": {"before": 12.0, "kept": 9.0, "broken": 3.0}, "kept_back_bonds": {"to": "Pd", "length_Å": [2.749, 2.735], "ICOHP_eV": [-0.87, -0.92], "ICOBI": [0.142, 0.166]}}, {"atoms": "4 Pd, bonded to 2 F of the added atoms", "rise_Å": -0.21, "Bader_charge_e": [-0.03, 0.51], "change_of_Löwdin_charge_e": 0.49, "size_of_the_Hirshfeld_moment_μB": [0.28, 0.58], "back_bonds_an_atom": {"before": 8.0, "kept": 5.0, "broken": 3.0}, "kept_back_bonds": {"to": "Pd", "length_Å": [2.741, 2.631], "ICOHP_eV": [-0.87, -1.16], "ICOBI": [0.165, 0.233]}}, {"atoms": "4 Pd, bonded to 4 F of the added atoms", "rise_Å": 1.29, "Bader_charge_e": [-0.03, 1.16], "change_of_Löwdin_charge_e": 0.98, "size_of_the_Hirshfeld_moment_μB": [0.28, 0.12], "back_bonds_an_atom": {"before": 8.0, "kept": 2.0, "broken": 6.0}, "kept_back_bonds": {"to": "Pd", "length_Å": [2.751, 2.751], "ICOHP_eV": [-1.06, -0.72], "ICOBI": [0.193, 0.126]}}, {"atoms": "8 lifted Pd, bonded to 4 F of the added atoms", "rise_Å": 2.87, "Bader_charge_e": [-0.03, 1.2], "change_of_Löwdin_charge_e": 0.99, "size_of_the_Hirshfeld_moment_μB": [0.28, 0.06], "back_bonds_an_atom": {"before": 8.0, "kept": 0.5, "broken": 7.5}, "kept_back_bonds": {"to": "Pd", "length_Å": [2.751, 2.777], "ICOHP_eV": [-1.06, -0.68], "ICOBI": [0.193, 0.101]}}], "broken_back_bonds_in_the_cell": 72, "the_cell's_net_and_summed_absolute_moments_μB": {"before": [28.15, 28.3], "after": [28.79, 28.8]}}, "levels_eV": {"work_function_before_and_after": {"r²SCAN+rVV10": [5.14, 6.76], "RPBE": [4.9, 6.33], "rev-vdW-DF2": [5.39, 6.71]}, "its_change": {"r²SCAN+rVV10": 1.62, "RPBE": 1.42, "rev-vdW-DF2": 1.32}}, "other_structures": {"others_that_r²SCAN+rVV10_relaxed_to_within_0.01_to_0.2_eV_a_cell": 1}, "structure": {"about": "Relaxed in r²SCAN+rVV10, in Cartesian Å, and without its 32 deepest atoms.", "cell": [[11.004, 0.0, 0.0], [0.0, 11.004, 0.0], [0.0, 0.0, 27.0]], "added": ["F 5.43 5.58 13.74", "F 5.43 0.08 13.74", "F 10.93 5.42 13.74", "F 10.93 10.92 13.74", "F 5.07 8.33 13.46", "F 5.07 2.83 13.46", "F 10.57 8.17 13.46", "F 10.57 2.67 13.46", "F 7.73 8.15 12.45", "F 7.73 2.65 12.45", "F 2.23 2.86 12.45", "F 2.23 8.36 12.45", "F 7.87 5.41 12.40", "F 7.87 10.91 12.40", "F 2.37 0.09 12.40", "F 2.37 5.60 12.40", "F 10.20 5.90 11.24", "F 10.20 0.40 11.24", "F 4.70 5.10 11.24", "F 4.70 10.61 11.24", "F 4.22 2.25 10.70", "F 4.22 7.75 10.70", "F 9.72 8.76 10.70", "F 9.72 3.26 10.70", "F 1.33 2.83 9.70", "F 1.33 8.33 9.70", "F 6.84 8.17 9.70", "F 6.84 2.67 9.70", "F 6.92 5.45 9.66", "F 6.92 10.95 9.66", "F 1.42 0.05 9.66", "F 1.42 5.55 9.66"], "others": ["Pd 6.50 9.60 12.99", "Pd 6.50 4.10 12.99", "Pd 1.00 6.91 12.99", "Pd 1.00 1.41 12.99", "Pd 4.83 1.26 12.27", "Pd 4.83 6.76 12.27", "Pd 10.33 4.24 12.27", "Pd 10.33 9.75 12.27", "Pd 7.32 6.80 11.05", "Pd 7.32 1.30 11.05", "Pd 1.82 9.71 11.05", "Pd 1.82 4.20 11.05", "Pd 4.09 9.56 9.55", "Pd 4.09 4.06 9.55", "Pd 9.59 1.44 9.55", "Pd 9.59 6.95 9.55", "Pd 8.29 10.98 7.84", "Pd 8.29 5.47 7.84", "Pd 2.78 0.03 7.84", "Pd 2.78 5.53 7.84", "Pd 5.50 0.01 7.83", "Pd 5.50 5.51 7.83", "Pd 11.00 11.00 7.83", "Pd 11.00 5.49 7.83", "Pd 2.76 8.22 7.82", "Pd 2.76 2.72 7.82", "Pd 8.26 8.29 7.82", "Pd 8.26 2.79 7.82", "Pd 5.50 8.22 7.81", "Pd 5.50 2.71 7.81", "Pd 0.00 2.79 7.81", "Pd 0.00 8.29 7.81", "Pd 4.13 4.12 5.90", "Pd 4.13 9.63 5.90", "Pd 9.64 6.88 5.90", "Pd 9.64 1.38 5.90", "Pd 6.87 1.37 5.88", "Pd 1.37 9.63 5.88", "Pd 6.87 6.87 5.88", "Pd 1.37 4.13 5.88", "Pd 4.12 6.87 5.88", "Pd 4.12 1.37 5.88", "Pd 9.63 9.64 5.88", "Pd 9.63 4.13 5.88", "Pd 6.89 4.13 5.87", "Pd 6.89 9.63 5.87", "Pd 1.39 6.88 5.87", "Pd 1.39 1.37 5.87"]}, "notes_on_the_results": {"doubts": ["It's magnetic in r²SCAN+rVV10 (28.8 μB over all atoms) but hardly or not at all in RPBE, so that may be r²SCAN's known excess of magnetism.", "In r²SCAN+rVV10 the program warned of: unconfirmed state.", "In RPBE the program warned of: unconfirmed state.", "In rev-vdW-DF2 the program warned of: unconfirmed state.", "Of the starting surface: It's magnetic in r²SCAN+rVV10 (28.3 μB over all atoms) but hardly or not at all in RPBE, so that may be r²SCAN's known excess of magnetism.", "Of the starting surface: In r²SCAN+rVV10 the program warned of: unconfirmed state.", "Of the starting surface: In RPBE the program warned of: unconfirmed state.", "Of the starting surface: In rev-vdW-DF2 the program warned of: unconfirmed state."]}, "run_times": ["r²SCAN+rVV10 relaxation of the starting surface in our DFT code, with other functionals' single points (80 atoms): 10,379 s on 16 vCPUs (Intel Xeon).", "r²SCAN+rVV10 relaxations of a gas in our DFT code, with other functionals' single points, 6 runs (1 to 3 atoms): 29 to 1,939 s each on 8 vCPUs (AMD EPYC, Intel Xeon).", "relaxations with the treatment undone, on the learned potential PET-MAD-S (1.6): 32 s on 32 vCPUs (Intel Xeon Platinum 8488C).", "r²SCAN+rVV10 relaxations of the surfaces that products leave behind, in our DFT code, with other functionals' single points, 2 runs (79 to 111 atoms): 2,116 to 7,769 s each on 32 vCPUs (AMD EPYC, Intel Xeon 6975P-C).", "basin hopping on the learned potentials PET-MAD-XS and PET-MAD-S (1.6), 2 runs (112 atoms): 2,218 to 2,334 s each on 16 vCPUs (AMD EPYC, Intel Xeon).", "random changes to structures, with no calculation: 9 s on 4 vCPUs (AMD EPYC).", "relaxations with a learned potential, and not DFT, 3 runs (112 atoms): 2 to 35 s each on one shared H100.", "r²SCAN+rVV10 relaxations of a coverage's candidates in our DFT code, with other functionals' single points (112 atoms): 7,514 s on 32 vCPUs (AMD EPYC)."]}